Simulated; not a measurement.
{"formula": "Y8CN3S3", "space_group": "R-3m", "property": "relaxed structure and formation energy", "method": {"name": "r²SCAN", "program": "dft", "known_error": "On compounds other than oxides and halides in our tests, it missed measured formation enthalpies by 0.06 eV per atom and volumes by 1.6% on average. Its competing phases and elements may have used any of our builds. Put on one zero, their energies agreed within 0.13 meV per atom in nine of ten, but about one magnetic run in fifty ended in another state."}, "notes": ["A learned potential took the relaxation's first steps, and DFT finished it. No distortion of lower symmetry was looked for, except any that an order of spins or orbitals brings, so the crystal may be unstable against one.", "The hull is built from a list of measured and predicted phases of these elements, in the same method. Most of those were relaxed by a learned potential and then loosely by DFT, which in a few left the potential's cell as it was.", "In our tests the cohesive energies of 22 transition metals missed by 0.4 eV per atom on average, and a compound carries its elements' errors in proportion.", "The states at the Fermi level are averaged over about 0.1 eV.", "A label such as Y1 counts that element's sites, in the structure's order.", "The formation energy is relative to hcp Y (ferromagnetic in r²SCAN, unlike the real metal; the moments lower that metal by about 40 meV per Y atom), graphite, N₂ molecules and orthorhombic S₈.", "Our list of phases has no other structure of this formula, so none was compared."], "structure": {"cell": {"a": 7.245, "c": 18.627}, "sites": [["Y", "6c", 0, 0, 0.2642], ["Y", "18h", 0.1655, 0.8345, 0.5954], ["C", "3a", 0, 0, 0], ["N", "9e", 0.5, 0, 0], ["S", "9d", 0.5, 0, 0.5]], "relaxed_in": "r²SCAN", "before_relaxation": {"source": "a calculated one from the Alexandria database", "space_group": "R-3m", "cell": {"a": 7.267, "c": 18.687}, "sites": [["Y", "6c", 0, 0, 0.2638], ["Y", "18h", 0.1656, 0.8344, 0.5953], ["C", "3a", 0, 0, 0], ["N", "9e", 0.5, 0, 0], ["S", "9d", 0.5, 0, 0.5]]}}, "values": {"formation_energy_eV_per_atom": -1.795, "energy_above_hull_meV_per_atom": 26, "cohesive_energy_eV_per_atom": 6.05, "band_gap_eV": 0.0, "states_at_fermi_level_per_eV_per_atom": 0.33, "unenhanced_sommerfeld_coefficient_mJ_per_K2_per_mol_of_atoms": 0.77, "density_g_per_cm3": 5.07, "volume_Å3_per_atom": 18.82, "magnetic_order": "none", "dimensions_of_bonding": 3, "is_polar": false, "nearest_neighbours_Å": {"Y–N": 2.46, "Y–C": 2.49, "Y–S": 2.75}, "neighbours": {"Y1": "3 N at 2.46 Å, 3 S at 2.77 Å and 9 Y (3 at 3.34 and 6 at 3.62 Å) [YN₃S₃ octahedron, angles 82 to 95°]", "Y2": "2 N at 2.47 Å, 1 C at 2.49 Å, 2 S at 2.75 Å and 9 Y at 3.34 to 3.65 Å", "C": "6 Y at 2.49 Å", "N": "6 Y (2 at 2.46 and 4 at 2.47 Å)", "S": "6 Y (4 at 2.75 and 2 at 2.77 Å)"}, "lowest_mixture_of_other_formulas": [{"formula": "YN", "space_group": "Fm-3m", "share_of_atoms": 0.4, "formation_energy_eV_per_atom": -1.959, "structure_is_from": "the Materials Project"}, {"formula": "Y6CS5", "space_group": "C2/m", "share_of_atoms": 0.267, "formation_energy_eV_per_atom": -2.061, "structure_is_from": "Alexandria"}, {"formula": "Y3CS2", "space_group": "C2/m", "share_of_atoms": 0.267, "formation_energy_eV_per_atom": -1.829, "structure_is_by_analogy": true}, {"formula": "Y", "share_of_atoms": 0.067}], "energy_above_that_mixture_meV_per_atom": 26}, "notes_on_the_results": {"notes": ["Through its 3 N and 3 S, Y1 shares edges with 12 Y, and corners with 6 Y (Y–N/S–Y 180°). Through its 1 C, 2 N and 2 S, Y2 shares edges with 8 Y, and corners with 9 Y (Y–N/S/C–Y 93 to 180°).", "No lower state came from starting with parallel spins."]}, "run_times": {"relaxation_and_ground_state": ["The learned potential PET-MAD, first guess at the structure, which DFT may not use (15 atoms): 11 s on 4 vCPUs (Intel Xeon).", "r²SCAN single point, 4 runs (15 atoms): from 11 s (5×5×5 k-mesh, light settings) to 23 s (50 k-points, spin-polarised) on 4 vCPUs (AMD EPYC), summing to 72 s.", "r²SCAN single point (15 atoms, 7×7×7 k-mesh): 16 s on 16 vCPUs (AMD EPYC).", "r²SCAN relaxation (15 atoms, 5×5×5 k-mesh, 5 steps): 11 s on 16 vCPUs (AMD EPYC).", "r²SCAN single point with band energies (15 atoms, 196 k-points, bands at 101 k-points): 12 s on 16 vCPUs (AMD EPYC).", "Together these used 16 vCPU-minutes."]}}